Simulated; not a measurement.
{"material": "A free film of monoclinic (P2₁/c) Hf0.5Zr0.5O2 with (-111) faces, 6 layers of cations thick, at its crystal's own lattice, with 2 × (H2O taken up) on each face of the cell, doped with 1 × (2 Y for Hf and 1 O vacancy) in the cell", "series": ["A free film of monoclinic (P2₁/c) Hf0.5Zr0.5O2 with (-111) faces, 6 layers of cations thick, at its crystal's own lattice, with both faces ended alike, doped with 1 × (2 Y for Hf and 1 O vacancy) in the cell. What changes is the ending.", "A free film of a compound in the phase monoclinic (P2₁/c) with (-111) faces, 6 layers of cations thick, at its crystal's own lattice, with 2 × (H2O taken up) on each face of the cell, doped with 1 × (2 Y for the host's cation and 1 O vacancy) in the cell. What changes is the compound.", "A free film of monoclinic (P2₁/c) Hf0.5Zr0.5O2 with (-111) faces, 6 layers of cations thick, at its crystal's own lattice, with 2 × (H2O taken up) on each face of the cell, doped with 1 × (a dopant's neutral group) in the cell. What changes is the dopant.", "A free film of Hf0.5Zr0.5O2, 6 layers of cations thick, with 4 in each, at its crystal's own lattice, with 2 × (H2O taken up) on each face of the cell, doped with 1 × (2 Y for Hf and 1 O vacancy) in the cell. What changes is the phase and its face."], "method": "Plane-wave PAW DFT in VASP 6.6.1, with static nuclei and a 600 eV cutoff, on a neutral periodic film of Zr12Hf10Y2O51H8 with 14 Å of vacuum and a dipole correction. It was cut from the crystal's r²SCAN+rVV10 structure (indexed on a cell of 5.107, 5.209 and 5.268 Å at 90.0°, 99.2° and 90.0°), with a face of 6.726 × 7.295 Å at 63.6°. Hf and Zr fill alternate planes, which cross the film. Energies are on a 1×2 k-mesh that is shifted off Γ. Levels are on a 2×2 one with Γ, which can miss a band's edge, and so are HSE06's energies, as differences from r²SCAN+rVV10's. One-shot HSE06 is HSE06's energy and levels on r²SCAN+rVV10's orbitals, without self-consistency. There is no vibrational energy, substrate or electrode. The cell has 24 cation sites, 4 in each layer, so the dopants aren't dilute. At each depth the learned potential PET-MAD, with an electrostatic term of ours, searched their sites and surroundings, from the undoped film's r²SCAN+rVV10 structure. The dopants stay in the named layers of cations, or for an anion beside them, and anything that only balances their charge may lie about a layer further. The middle is only 2 layers under a face's, so it isn't the bulk. It is both central layers, which dopants may share, so the sign of the vacuum's step there can depend on which the search took. The faces' water and hydroxyls start as in the undoped film. Their protons may move, and their O may be replaced or taken, but they weren't otherwise searched again. A vacancy is the undoped film's site that ends empty, so one at an adsorbed water's or hydroxyl's place means that this has filled the vacancy in the lattice. A dopant may also take a Zr's place, and that Zr then takes a nearby Hf's in its layer. r²SCAN+rVV10 relaxed the lowest few, with every atom free and steps from PET-MAD, and the other functionals' values are single points on the lowest that keeps the phase, or failing that the lowest. For the solution energy the undoped film takes up 2 cations of bixbyite Y2O3 and gives off 2 cations of monoclinic HfO2. By our own mark, a doped film keeps its phase if the bonds of the half of its cations that lie furthest from the dopants are, as vectors, within 0.16 Å of the undoped film's on average.", "known_errors": ["r²SCAN+rVV10's segregation energies, against 4 estimated from annealed surfaces (Y in ZrO2 and Al2O3, Ca in MgO and Mg in Al2O3): 143% off on average (our mark is 50%), and 3 are too large in size; 4 of 4 have the right sign. This missed our marks. Their trends across dopants, and the solution energies, are unchecked.", "The crystals' ionisation energies in HSE06, one-shot or self-consistent, against 9 from photoemission on oxides and GaN: 7% off on average (our mark is 10%), and 3 are too large in size; the changes between them are 71% off (mark 50%), and 24 of 27 go the right way. This missed our marks.", "A search with twice the effort, from another seed, found a lower form, by over 0.05 eV a cell, in 3 of 35 of the dopants' depths that keep their phase. The largest gain was 1.05 eV a cell, or 70% of their mean solution energy.", "With hydrogen on the faces, the levels depend on which of several nearly tied arrangements is lowest. In 33 of our first 94 watered films with several forms, those within 0.1 eV of each other differed by over 0.5 eV in the vacuum's step, and by up to 1.9 eV, or 30% of an ionisation energy.", "In PBEsol, Quantum ESPRESSO's energies for each area differ from VASP's by 1.1% on average, in 82 of our bare films.", "On average over the 306 of our bare Hf0.5Zr0.5O2 films that had both, one-shot HSE06 differs from self-consistent HSE06 by 0.2% in the energy for each area, +0.05 eV (+0.6%) in the ionisation energy and +0.13 eV (+2.4%) in the gap.", "A dopant's own empty level may be further off. One-shot gaps are wider than self-consistent ones by 10% in TiO2, 32% in CeO2, and within 5% of them in our other compounds that had both.", "A doped film often has several nearly tied forms, and which is lowest can change the vacuum's step by 1 eV, or as much as its whole size."], "thickness_at_the_crystal's_density_nm": 1.89, "segregation_energy_eV_per_Y": {"about": "The film's energy with the dopants there, over that with them in its middle.", "in the top layer": {"r²SCAN+rVV10": -0.928, "r²SCAN": -0.87, "PBEsol": -0.815, "LDA": -0.875, "one-shot HSE06": -0.842, "methods_agree_on_the_sign": "yes"}, "in the second layer": {"r²SCAN+rVV10": -0.193, "r²SCAN": -0.158, "PBEsol": -0.155, "LDA": -0.216, "one-shot HSE06": -0.147, "methods_agree_on_the_sign": "yes"}}, "about_the_edges": "Against the vacuum beside each face. The film's own edges are its last filled and first empty levels, wherever in the film they lie.", "the_undoped_film's_own_edges_eV": {"r²SCAN+rVV10": {"top": {"ionisation_energy": 6.58, "electron_affinity": 2.27}, "bottom": {"ionisation_energy": 6.54, "electron_affinity": 2.23}, "gap": 4.31}, "one-shot HSE06": {"top": {"ionisation_energy": 7.31, "electron_affinity": 1.82}, "bottom": {"ionisation_energy": 7.27, "electron_affinity": 1.78}, "gap": 5.49}}, "about_the_sites": "Coordinations are Hoppe's effective ones, with their weighted bond lengths, and charges are Bader's. A vacancy's place is the undoped film's O site that is left over when the others are paired with the doped film's anions. Those often move so that two or more sites share the vacancy, and another of them, a few Å away, could then as well have been given.", "with_the_dopants": {"in the top layer": {"search": "PET-MAD relaxed 1574 starts, of which 0 left the phase, and r²SCAN+rVV10 relaxed 5. Of PET-MAD's starts, 3 came from the forms that like dopants or hosts take. The others ended +0.01, +0.01, +0.09 and +0.15 eV from this one.", "r²SCAN+rVV10_change_in_the_bonds_far_from_them_A": 0.01, "that_change_in_each_layer_from_the_top_A": [0.37, 0.08, 0.03, 0.01, 0.01, 0.0], "solution_energy_eV_per_Y": {"r²SCAN+rVV10": -0.188, "r²SCAN": -0.146, "PBEsol": -0.157, "LDA": -0.226, "one-shot HSE06": -0.153, "methods_agree_on_the_sign": "yes"}, "change_from_the_undoped_film_in_the_top's_vacuum_over_the_bottom's_eV": {"r²SCAN+rVV10": -1.48, "r²SCAN": -1.48, "PBEsol": -1.43, "LDA": -1.44}, "the_film's_own_edges_eV": {"r²SCAN+rVV10": {"top": {"ionisation_energy": 5.14, "electron_affinity": 0.8}, "bottom": {"ionisation_energy": 6.58, "electron_affinity": 2.23}, "gap": 4.35}, "one-shot HSE06": {"top": {"ionisation_energy": 5.88, "electron_affinity": 0.76}, "bottom": {"ionisation_energy": 7.31, "electron_affinity": 2.2}, "gap": 5.12}}, "r²SCAN+rVV10_sites": [{"what": "Y", "depth_under_the_top_layer_A": -0.25, "coordination": 6.2, "bond_A": 2.287, "bader_charge_e": 2.23}, {"what": "Y", "depth_under_the_top_layer_A": -0.42, "distances_to_those_before_A": [3.6], "coordination": 5.8, "bond_A": 2.254, "bader_charge_e": 2.24}, {"what": "O vacancy", "depth_under_the_top_layer_A": -1.97, "distances_to_those_before_A": [3.78, 3.84]}]}, "in the second layer": {"search": "PET-MAD relaxed 1626 starts, of which 0 left the phase, and r²SCAN+rVV10 relaxed 5. Of PET-MAD's starts, 2 came from the forms that like dopants or hosts take. The others ended +0.03, +0.19, +0.20 and +0.23 eV from this one.", "r²SCAN+rVV10_change_in_the_bonds_far_from_them_A": 0.07, "that_change_in_each_layer_from_the_top_A": [0.48, 0.47, 0.2, 0.1, 0.05, 0.04], "solution_energy_eV_per_Y": {"r²SCAN+rVV10": 0.546, "r²SCAN": 0.566, "PBEsol": 0.503, "LDA": 0.433, "one-shot HSE06": 0.542, "methods_agree_on_the_sign": "yes"}, "change_from_the_undoped_film_in_the_top's_vacuum_over_the_bottom's_eV": {"r²SCAN+rVV10": -0.14, "r²SCAN": -0.14, "PBEsol": -0.14, "LDA": -0.13}, "the_film's_own_edges_eV": {"r²SCAN+rVV10": {"top": {"ionisation_energy": 6.43, "electron_affinity": 2.13}, "bottom": {"ionisation_energy": 6.53, "electron_affinity": 2.23}, "gap": 4.3}, "one-shot HSE06": {"top": {"ionisation_energy": 7.16, "electron_affinity": 1.67}, "bottom": {"ionisation_energy": 7.26, "electron_affinity": 1.77}, "gap": 5.49}}, "r²SCAN+rVV10_sites": [{"what": "Y", "depth_under_the_top_layer_A": 3.06, "coordination": 7.1, "bond_A": 2.318, "bader_charge_e": 2.25}, {"what": "Y", "depth_under_the_top_layer_A": 2.74, "distances_to_those_before_A": [3.67], "coordination": 6.7, "bond_A": 2.298, "bader_charge_e": 2.24}, {"what": "O vacancy", "depth_under_the_top_layer_A": 1.25, "distances_to_those_before_A": [3.71, 3.48]}]}, "in the middle": {"search": "PET-MAD relaxed 865 starts, of which 2 left the phase, and r²SCAN+rVV10 relaxed 5. Of PET-MAD's starts, 6 came from the forms that like dopants or hosts take. The others ended +0.00, +0.01, +0.10 and +0.10 eV from this one.", "r²SCAN+rVV10_change_in_the_bonds_far_from_them_A": 0.06, "that_change_in_each_layer_from_the_top_A": [0.07, 0.13, 0.34, 0.27, 0.03, 0.01], "solution_energy_eV_per_Y": {"r²SCAN+rVV10": 0.739, "r²SCAN": 0.724, "PBEsol": 0.659, "LDA": 0.649, "one-shot HSE06": 0.689, "methods_agree_on_the_sign": "yes"}, "change_from_the_undoped_film_in_the_top's_vacuum_over_the_bottom's_eV": {"r²SCAN+rVV10": -0.23, "r²SCAN": -0.22, "PBEsol": -0.18, "LDA": -0.19}, "the_film's_own_edges_eV": {"r²SCAN+rVV10": {"top": {"ionisation_energy": 6.42, "electron_affinity": 2.38}, "bottom": {"ionisation_energy": 6.61, "electron_affinity": 2.56}, "gap": 4.05}, "one-shot HSE06": {"top": {"ionisation_energy": 7.17, "electron_affinity": 1.93}, "bottom": {"ionisation_energy": 7.36, "electron_affinity": 2.12}, "gap": 5.23}}, "r²SCAN+rVV10_sites": [{"what": "Y", "depth_under_the_top_layer_A": 9.93, "coordination": 5.9, "bond_A": 2.219, "bader_charge_e": 2.22}, {"what": "Y", "depth_under_the_top_layer_A": 6.49, "distances_to_those_before_A": [4.01], "coordination": 6.9, "bond_A": 2.299, "bader_charge_e": 2.25}, {"what": "O vacancy", "depth_under_the_top_layer_A": 8.3, "distances_to_those_before_A": [2.13, 3.72]}]}}, "r²SCAN+rVV10_structure_with_the_dopants_in_the_top_layer": {"cell_A": [[6.726, 0.0, 0.0], [3.239, 6.537, 0.0], [0.0, 0.0, 35.5]], "fractional_positions": {"H": "0.6179 0.4392 0.8027; 0.6640 0.5885 0.7768; 0.5064 0.9338 0.7731; 0.0453 0.2344 0.7665; 0.9991 0.5229 0.2195; 0.4924 0.1676 0.2038; 0.7471 0.0186 0.2034; 0.1899 0.1023 0.1973", "O": "0.7282 0.4426 0.7858; 0.5211 0.8215 0.7573; 0.1123 0.1783 0.7424; 0.3406 0.4993 0.7405; 0.8408 0.9763 0.7400; 0.8236 0.5320 0.7146; 0.4816 0.1685 0.6947; 0.0486 0.6995 0.6869; 0.4182 0.8202 0.6807; 0.8051 0.2174 0.6621; 0.1527 0.3505 0.6496; 0.7115 0.8747 0.6433; 0.3988 0.5188 0.6327; 0.1229 0.8927 0.6176; 0.7985 0.5442 0.6068; 0.3612 0.0677 0.6020; 0.7153 0.1905 0.5905; 0.1062 0.5814 0.5710; 0.4610 0.7137 0.5614; 0.0155 0.2393 0.5551; 0.7053 0.8844 0.5437; 0.4272 0.2578 0.5296; 0.1052 0.9082 0.5182; 0.6674 0.4318 0.5123; 0.0200 0.5561 0.5013; 0.4093 0.9513 0.4833; 0.7657 0.0806 0.4727; 0.3223 0.6046 0.4662; 0.0094 0.2499 0.4539; 0.7319 0.6247 0.4408; 0.4107 0.2747 0.4289; 0.9724 0.7982 0.4239; 0.3275 0.9189 0.4133; 0.7117 0.3224 0.3935; 0.0697 0.4482 0.3837; 0.6257 0.9718 0.3778; 0.3147 0.6159 0.3642; 0.0368 0.9920 0.3538; 0.7134 0.6432 0.3400; 0.2745 0.1666 0.3349; 0.6403 0.2736 0.3235; 0.0121 0.6930 0.3054; 0.3723 0.8218 0.2964; 0.9281 0.3459 0.2881; 0.6111 0.9831 0.2714; 0.3378 0.3649 0.2667; 0.0254 0.0014 0.2529; 0.5690 0.5419 0.2484; 0.9466 0.6529 0.2326; 0.2554 0.1692 0.2128; 0.6450 0.1624 0.2055", "Y": "0.2063 0.8325 0.7274; 0.6994 0.2995 0.7226", "Zr": "0.1639 0.3988 0.7079; 0.7046 0.8395 0.7043; 0.0388 0.6597 0.6264; 0.9944 0.2065 0.6164; 0.3455 0.0221 0.5396; 0.3061 0.5710 0.5267; 0.6513 0.3879 0.4498; 0.6092 0.9376 0.4386; 0.9548 0.7553 0.3620; 0.9150 0.3036 0.3489; 0.2505 0.1268 0.2712; 0.2173 0.6777 0.2634", "Hf": "0.5203 0.2074 0.6354; 0.4742 0.7601 0.6240; 0.8201 0.5736 0.5462; 0.7800 0.1241 0.5341; 0.1259 0.9401 0.4579; 0.0852 0.4899 0.4454; 0.4314 0.3068 0.3683; 0.3880 0.8598 0.3571; 0.7246 0.6787 0.2801; 0.6931 0.2309 0.2665"}}, "run_times": ["a crystal's r²SCAN+rVV10 relaxation in VASP, with steps from PET-MAD, 2 runs (12 atoms): 255 to 473 s each on 16 vCPUs (AMD EPYC).", "a search of the faces with the learned potential PET-MAD, 4 runs (72 to 84 atoms): 281 to 829 s each on 16 vCPUs (AMD EPYC, Intel Xeon).", "a film's r²SCAN+rVV10 relaxation in VASP, with steps from PET-MAD, 19 runs (72 to 84 atoms): 932 to 2,212 s each on 16 vCPUs (AMD EPYC, Intel Xeon).", "a search of the dopants' sites with the learned potential PET-MAD, 16 runs (83 atoms): 316 to 1,885 s each on 32 vCPUs (AMD EPYC, Intel Xeon).", "a search of the dopants' sites with the learned potential PET-MAD, 3 runs (83 atoms): 80 to 162 s each on 8 vCPUs (AMD EPYC).", "a film's single points in VASP, in r²SCAN+rVV10, r²SCAN, PBEsol and the LDA, with Bader's charges by critic2, 4 runs (83 to 84 atoms): 1,618 to 2,464 s each on 16 vCPUs (AMD EPYC, Intel Xeon).", "a film's one-shot HSE06 single point in VASP, after one in r²SCAN+rVV10, 4 runs (83 to 84 atoms): 1,137 to 2,062 s each on 32 vCPUs (AMD EPYC, Intel Xeon).", "a crystal's single points in VASP, in r²SCAN+rVV10, r²SCAN, PBEsol and the LDA, with Bader's charges by critic2 (12 atoms): 233 s on 8 vCPUs (AMD EPYC).", "a crystal's one-shot HSE06 single point in VASP, after one in r²SCAN+rVV10, 2 runs (12 atoms): 135 to 269 s each on 8 vCPUs (AMD EPYC).", "a crystal's r²SCAN+rVV10 relaxation in VASP, with steps from PET-MAD (40 atoms): 1,171 s on 32 vCPUs (AMD EPYC).", "a crystal's single points in VASP, in r²SCAN+rVV10, r²SCAN, PBEsol and the LDA, with Bader's charges by critic2 (40 atoms): 1,337 s on 32 vCPUs (AMD EPYC).", "a crystal's one-shot HSE06 single point in VASP, after one in r²SCAN+rVV10 (40 atoms): 751 s on 16 vCPUs (AMD EPYC).", "a crystal's single points in VASP, in r²SCAN+rVV10, r²SCAN, PBEsol and the LDA, with Bader's charges by critic2 (12 atoms): 176 s on 16 vCPUs (AMD EPYC)."]}